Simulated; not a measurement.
{"material": "amorphous Nb₀.₇Ga₀.₃O₂.₂ on Si", "family": "amorphous insulators on silicon, germanium and other cubic channels", "design": {"channel": "Si", "host": "Nb", "guest": "Ga", "share": 0.3, "nitrogen": 0}, "what": "one cell of amorphous Nb₀.₇Ga₀.₃O₂.₂", "formula": "Ga9Nb21O66", "method": "Quenched from the melt with the learned potential PET-MAD, which also gave the vibrations, and relaxed with its cell in r²SCAN (our DFT code). The gap with vibrations is from one snapshot, so its difference from the gap at rest is noisy. A gap is at Γ. It passes over one filled level for every 20 anions, and up to as many empty ones that are spread over fewer than ten atoms. Our DFT code is version 0.2.0, and VASP is version 6.6.1, in our patched build r10. PET-MAD gives forces in two ways, as the gradient of its energy and by a quicker direct prediction, which needn't agree with it. This cell was quenched with the gradient, and the glasses in the method's own check against measurements with the direct forces. The optical permittivity is from r²SCAN in VASP.", "check_against_measurements": {"summary": "This method failed its check, against internal photoemission from one group on 12 channels and photoemission from seven groups on silicon. Between channels, a change in the insulator's conduction edge over the channel's valence edge was 0.68 eV off (root mean square), where 0.5 was allowed and predicting no change gives 0.70. A change of insulator was 0.69 eV off for electrons, against 0.64, and 0.87 for holes, against 0.92. Without silica, both were about twice as far off as predicting no change. Against internal photoemission, the conduction edges of insulators other than silica lay 0.5 eV too low on silicon, on average, and 0.5 eV too high on germanium. Barriers for holes were 0.7 eV too high on average, and Al₂O₃'s and HfO₂'s on silicon 0.9 to 2.3 eV too high. Nine of the alloy channels weren't compared, SiGe among them. The channel's gap, which the barrier for electrons subtracts, is unchecked, as are the density, the permittivity and the bonds.", "properties": {}}, "caveats": ["By our own rule, a cell is partly crystallised if its cations' strongest Bragg peak is over half a perfect crystal's. Glassy ones have 0.15 to 0.4 of it, and some lie between.", "The hybrid's gaps of these glasses can miss those of real films by about 2 eV either way. Silica's is 9.9 eV against a measured 8.9 (Afanas'ev and Stesmans, 2000)."], "quench_ps": 14.1, "partly_crystallised": false, "density_g_cm3": 3.941, "optical_permittivity_zz": 3.66, "gap_ev": {"r2scan": 3.7, "hse06": 4.765, "dielectric_dependent_pbe0": 5.755, "dielectric_dependent_pbe0_with_vibrations": 5.463}, "cations": {"Ga": {"anions_around": 4.111, "median_bond_angstrom": 1.838}, "Nb": {"anions_around": 5.286, "median_bond_angstrom": 1.92}}, "largest_force_left_ev_angstrom": 0.04, "structure_from_learned_potential": {"lattice_angstrom": [[11.604, 0.0, 0.0], [0.0, 11.604, 0.0], [0.0, 0.0, 11.604]], "sites_fractional": [["Ga", 0.2778, 0.7829, 0.3912], ["O", 0.2538, 0.8833, 0.6574], ["O", 0.6165, 0.2409, 0.4332], ["O", 0.0583, 0.1113, 0.061], ["Nb", 0.1751, 0.7733, 0.1383], ["Nb", 0.7556, 0.0132, 0.5238], ["Nb", 0.6241, 0.9624, 0.7778], ["Nb", 0.9967, 0.8453, 0.3916], ["O", 0.3428, 0.5313, 0.9492], ["O", 0.6747, 0.5456, 0.7665], ["O", 0.5632, 0.0458, 0.0732], ["Nb", 0.3998, 0.6804, 0.9527], ["O", 0.5302, 0.0783, 0.845], ["O", 0.4725, 0.0727, 0.3502], ["O", 0.6512, 0.8947, 0.9118], ["Nb", 0.7236, 0.525, 0.6174], ["Nb", 0.617, 0.2761, 0.6058], ["O", 0.4559, 0.33, 0.2708], ["Ga", 0.5086, 0.9215, 0.3848], ["O", 0.6545, 0.1008, 0.629], ["O", 0.1492, 0.5614, 0.5918], ["O", 0.7722, 0.9298, 0.7044], ["O", 0.3152, 0.6386, 0.3413], ["O", 0.057, 0.1839, 0.2961], ["O", 0.3806, 0.6446, 0.5897], ["Ga", 0.767, 0.2451, 0.3376], ["O", 0.5562, 0.6649, 0.9521], ["O", 0.5336, 0.2954, 0.7409], ["Nb", 0.1328, 0.1744, 0.4372], ["Ga", 0.2147, 0.482, 0.0305], ["Ga", 0.2978, 0.5098, 0.568], ["O", 0.0379, 0.5334, 0.8306], ["O", 0.9002, 0.9024, 0.52], ["O", 0.3115, 0.4147, 0.6937], ["Ga", 0.0356, 0.3643, 0.8762], ["Ga", 0.1869, 0.0405, 0.0029], ["O", 0.5006, 0.5305, 0.2003], ["Nb", 0.3628, 0.4957, 0.288], ["O", 0.0741, 0.2925, 0.5243], ["O", 0.3267, 0.0923, 0.0579], ["Nb", 0.9452, 0.5695, 0.0], ["O", 0.4335, 0.8475, 0.0072], ["O", 0.5243, 0.8624, 0.6952], ["O", 0.8865, 0.1298, 0.5919], ["O", 0.252, 0.455, 0.184], ["O", 0.8969, 0.9373, 0.1375], ["Nb", 0.5631, 0.8872, 0.0869], ["O", 0.2141, 0.0341, 0.8497], ["O", 0.0219, 0.9786, 0.3197], ["O", 0.3533, 0.7349, 0.8053], ["O", 0.2466, 0.8553, 0.254], ["O", 0.1526, 0.8854, 0.0328], ["Nb", 0.9156, 0.2815, 0.5966], ["O", 0.4427, 0.2318, 0.5619], ["Nb", 0.5872, 0.4008, 0.1426], ["Nb", 0.4503, 0.2216, 0.3922], ["O", 0.8336, 0.6464, 0.9133], ["O", 0.7027, 0.794, 0.1186], ["O", 0.519, 0.2794, 0.0505], ["O", 0.9743, 0.7331, 0.6873], ["O", 0.6028, 0.435, 0.5525], ["O", 0.9246, 0.4154, 0.9882], ["O", 0.8456, 0.1841, 0.1981], ["O", 0.1294, 0.7834, 0.4542], ["O", 0.5183, 0.8653, 0.2388], ["Nb", 0.4551, 0.148, 0.9834], ["O", 0.8525, 0.3177, 0.4477], ["Nb", 0.8497, 0.7863, 0.1795], ["Ga", 0.9192, 0.8788, 0.6799], ["Nb", 0.172, 0.0192, 0.6974], ["O", 0.1034, 0.6109, 0.0456], ["Nb", 0.3667, 0.2704, 0.7167], ["O", 0.3617, 0.2326, 0.8732], ["O", 0.8998, 0.4964, 0.6141], ["O", 0.344, 0.4326, 0.4399], ["Nb", 0.0194, 0.582, 0.6787], ["O", 0.3078, 0.6904, 0.0949], ["O", 0.1605, 0.3552, 0.9618], ["Nb", 0.9662, 0.0877, 0.1892], ["O", 0.3952, 0.8491, 0.4747], ["O", 0.125, 0.0412, 0.5259], ["O", 0.8798, 0.6276, 0.1367], ["O", 0.6702, 0.473, 0.0279], ["O", 0.7792, 0.0881, 0.3899], ["O", 0.639, 0.9184, 0.4726], ["Ga", 0.6862, 0.5837, 0.916], ["O", 0.9901, 0.2992, 0.7464], ["O", 0.0232, 0.9786, 0.736], ["Nb", 0.3851, 0.7884, 0.6528], ["O", 0.2477, 0.1669, 0.6681], ["O", 0.8411, 0.7891, 0.3369], ["O", 0.6963, 0.3532, 0.2412], ["O", 0.7616, 0.3234, 0.6646], ["O", 0.7206, 0.6583, 0.552], ["O", 0.2825, 0.2028, 0.3958], ["O", 0.0318, 0.7646, 0.2323]]}, "structure_after_r2scan": {"lattice_angstrom": [[11.825, 0.123, 0.194], [0.123, 11.301, -0.388], [0.194, -0.388, 11.478]], "sites_fractional": [["Ga", 0.2767, 0.7715, 0.3984], ["O", 0.2515, 0.8633, 0.6526], ["O", 0.6012, 0.2494, 0.4313], ["O", 0.0669, 0.1359, 0.0381], ["Nb", 0.179, 0.7835, 0.1445], ["Nb", 0.7572, 0.9959, 0.501], ["Nb", 0.624, 0.9463, 0.7674], ["Nb", 0.0274, 0.8816, 0.4052], ["O", 0.3544, 0.5306, 0.9461], ["O", 0.6531, 0.5548, 0.7924], ["O", 0.56, 0.0385, 0.0684], ["Nb", 0.4117, 0.6829, 0.9563], ["O", 0.5439, 0.0762, 0.8403], ["O", 0.4789, 0.0612, 0.3509], ["O", 0.6444, 0.8703, 0.895], ["Nb", 0.7138, 0.5255, 0.6414], ["Nb", 0.6085, 0.2701, 0.6076], ["O", 0.45, 0.3115, 0.2611], ["Ga", 0.5093, 0.905, 0.379], ["O", 0.6511, 0.0966, 0.604], ["O", 0.1325, 0.5485, 0.5921], ["O", 0.7726, 0.9361, 0.6983], ["O", 0.2978, 0.6206, 0.3368], ["O", 0.085, 0.2194, 0.2735], ["O", 0.3652, 0.6282, 0.5746], ["Ga", 0.7579, 0.2495, 0.3421], ["O", 0.565, 0.6826, 0.001], ["O", 0.5181, 0.2999, 0.7432], ["Nb", 0.1268, 0.1537, 0.4145], ["Ga", 0.2216, 0.4829, 0.0166], ["Ga", 0.2796, 0.4933, 0.5655], ["O", 0.0372, 0.5352, 0.8375], ["O", 0.9124, 0.8943, 0.5281], ["O", 0.2976, 0.4133, 0.698], ["Ga", 0.0359, 0.3605, 0.8749], ["Ga", 0.1975, 0.0512, 0.998], ["O", 0.4891, 0.524, 0.2074], ["Nb", 0.3511, 0.4728, 0.2806], ["O", 0.0618, 0.265, 0.5202], ["O", 0.3295, 0.1021, 0.0605], ["Nb", 0.9527, 0.5768, 0.0121], ["O", 0.4258, 0.8558, 0.9986], ["O", 0.5219, 0.8574, 0.6754], ["O", 0.8751, 0.1208, 0.5796], ["O", 0.254, 0.4375, 0.1646], ["O", 0.9265, 0.9594, 0.1242], ["Nb", 0.5639, 0.8745, 0.0766], ["O", 0.2225, 0.0154, 0.843], ["O", 0.0331, 0.0257, 0.319], ["O", 0.3771, 0.7222, 0.8012], ["O", 0.2443, 0.8597, 0.2733], ["O", 0.163, 0.9006, 0.0481], ["Nb", 0.9034, 0.2752, 0.5987], ["O", 0.4334, 0.2229, 0.5645], ["Nb", 0.5883, 0.3996, 0.1449], ["Nb", 0.4421, 0.2147, 0.3913], ["O", 0.8382, 0.6406, 0.9228], ["O", 0.7228, 0.8316, 0.1185], ["O", 0.5265, 0.2829, 0.0361], ["O", 0.9733, 0.7428, 0.7105], ["O", 0.5994, 0.4382, 0.5675], ["O", 0.9409, 0.4172, 0.0066], ["O", 0.8578, 0.2032, 0.205], ["O", 0.1278, 0.7731, 0.4584], ["O", 0.5153, 0.8472, 0.2262], ["Nb", 0.4599, 0.1438, 0.9815], ["O", 0.8412, 0.322, 0.4564], ["Nb", 0.8631, 0.8267, 0.1849], ["Ga", 0.9208, 0.891, 0.6883], ["Nb", 0.172, 0.0118, 0.694], ["O", 0.1117, 0.619, 0.0503], ["Nb", 0.3575, 0.2669, 0.7187], ["O", 0.3609, 0.2123, 0.8687], ["O", 0.8878, 0.496, 0.6358], ["O", 0.329, 0.4065, 0.4331], ["Nb", 0.0093, 0.5842, 0.6896], ["O", 0.3127, 0.699, 0.0941], ["O", 0.1727, 0.3567, 0.9309], ["Nb", 0.9866, 0.1186, 0.1786], ["O", 0.4003, 0.834, 0.4703], ["O", 0.1195, 0.0056, 0.506], ["O", 0.8904, 0.6546, 0.1477], ["O", 0.6779, 0.4777, 0.0433], ["O", 0.7619, 0.0893, 0.3806], ["O", 0.6409, 0.8981, 0.4567], ["Ga", 0.6913, 0.5937, 0.94], ["O", 0.9755, 0.2949, 0.7484], ["O", 0.0218, 0.999, 0.7375], ["Nb", 0.3861, 0.774, 0.6477], ["O", 0.2394, 0.1567, 0.6646], ["O", 0.8512, 0.8684, 0.3402], ["O", 0.6868, 0.3533, 0.2486], ["O", 0.7483, 0.3165, 0.6729], ["O", 0.714, 0.6621, 0.5827], ["O", 0.2795, 0.1706, 0.398], ["O", 0.0368, 0.7917, 0.244]]}, "run_times": ["r²SCAN and HSE06 on the channel's crystal in our DFT code (8 atoms): 26 s on 16 vCPUs (Intel Xeon).", "melt and quench of the insulator on the channel with PET-MAD, 10 runs (219 atoms): 1,063 to 1,536 s each on 16 vCPUs (AMD EPYC).", "r²SCAN relaxation of the stack in our DFT code, 10 runs (219 atoms): 153 to 436 s each on 16 vCPUs (AMD EPYC, Intel Xeon).", "melt, quench and vibrations of the glass with PET-MAD, on its energy's gradient, 6 runs (96 atoms): 2,752 to 3,851 s each on 4 vCPUs (AMD EPYC).", "r²SCAN relaxation of the glass in our DFT code, 6 runs (96 atoms): 265 to 511 s each on 16 vCPUs (AMD EPYC, Intel Xeon).", "levels of the glass in our DFT code, once with HSE06 and twice with dielectric-dependent PBE0, 6 runs (96 atoms): 219 to 390 s each on 16 vCPUs (AMD EPYC, Intel Xeon)."]}